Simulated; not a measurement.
{"formula": "Ba2Ag2In", "space_group": "C2/m", "property": "relaxed structure and formation energy", "method": {"name": "r²SCAN", "program": "dft", "known_error": "On alloys and other crystals with few anions or none in our tests, it missed measured formation enthalpies by 0.05 eV per atom and volumes by 1.5% on average. Its competing phases and elements may have used any of our builds. Put on one zero, their energies agreed within 0.13 meV per atom in nine of ten, but about one magnetic run in fifty ended in another state."}, "notes": ["A learned potential took the relaxation's first steps, and DFT finished it. No distortion of lower symmetry was looked for, except any that an order of spins or orbitals brings, so the crystal may be unstable against one.", "The hull is built from a list of measured and predicted phases of these elements, in the same method. Most of those were relaxed by a learned potential and then loosely by DFT, which in a few left the potential's cell as it was.", "In our tests the cohesive energies of 22 transition metals missed by 0.4 eV per atom on average, and a compound carries its elements' errors in proportion.", "The states at the Fermi level are averaged over about 0.1 eV.", "A label such as Ba1 counts that element's sites, in the structure's order.", "The formation energy is relative to bcc Ba, fcc Ag and tetragonal In."], "values": {"formation_energy_eV_per_atom": -0.343, "energy_above_hull_meV_per_atom": 64, "cohesive_energy_eV_per_atom": 2.79, "band_gap_eV": 0.0, "states_at_fermi_level_per_eV_per_atom": 0.53, "unenhanced_sommerfeld_coefficient_mJ_per_K2_per_mol_of_atoms": 1.24, "density_g_per_cm3": 6.08, "volume_Å3_per_atom": 33.05, "magnetic_order": "none", "dimensions_of_bonding": 3, "is_polar": false, "nearest_neighbours_Å": {"Ag–Ag": 2.83, "Ag–In": 2.89, "Ba–Ag": 3.39}, "neighbours": {"Ba1": "6 Ag (2 at 3.39, 2 at 3.47 and 2 at 3.60 Å), 4 In (1 at 3.58, 2 at 3.70 and 1 at 3.85 Å) and 4 Ba (1 at 4.09, 1 at 4.20 and 2 at 4.32 Å)", "Ba2": "6 Ag at 3.42 to 4.02 Å, 2 In at 3.72 Å and 4 Ba (1 at 4.20, 2 at 4.32 and 1 at 4.41 Å)", "Ag1": "3 In (1 at 2.89 and 2 at 2.90 Å), 1 Ag at 2.98 Å and 5 Ba (2 at 3.39, 1 at 3.42 and 2 at 3.60 Å)", "Ag2": "1 Ag at 2.83 Å, 1 In at 3.27 Å and 7 Ba at 3.47 to 4.02 Å", "In": "4 Ag (1 at 2.89, 2 at 2.90 and 1 at 3.27 Å), 2 In at 3.53 Å and 6 Ba at 3.58 to 3.85 Å"}, "lowest_mixture_of_other_formulas": [{"formula": "BaAg2", "space_group": "P6/mmm", "share_of_atoms": 0.6, "formation_energy_eV_per_atom": -0.291, "structure_is_from": "the Materials Project"}, {"formula": "BaIn", "space_group": "Cmcm", "share_of_atoms": 0.4, "formation_energy_eV_per_atom": -0.579, "structure_is_from": "the Materials Project"}], "energy_above_that_mixture_meV_per_atom": 64}, "structure": {"cell": {"a": 13.107, "b": 4.824, "c": 11.887, "beta": 118.43}, "sites": [["Ba", "4i", -0.0022, 0, 0.3269], ["Ba", "4i", 0.1893, 0, 0.1269], ["Ag", "4i", 0.3717, 0, 0.4493], ["Ag", "4i", 0.49, 0, 0.1134], ["In", "4i", 0.2681, 0, 0.6167]], "relaxed_in": "r²SCAN", "before_relaxation": {"source": "a calculated one from the Alexandria database", "space_group": "C2/m", "cell": {"a": 12.914, "b": 4.894, "c": 12.142, "beta": 118.27}, "sites": [["Ba", "4i", 0.0024, 0, 0.3313], ["Ba", "4i", 0.19, 0, 0.1191], ["Ag", "4i", 0.3666, 0, 0.445], ["Ag", "4i", 0.4912, 0, 0.115], ["In", "4i", 0.2716, 0, 0.627]]}}, "notes_on_the_results": {"notes": ["Another structure of this formula, one from Alexandria in space group Immm, lies 35 meV per atom below the crystal. That structure has a formation energy of −0.378 eV per atom and 31.6 Å³ per atom, and is listed with 5 atoms in its primitive cell. On its own mesh of k-points, that structure's gap is zero in r²SCAN.", "The BaAg₂ in the mixture lies 7 meV per atom below a measured form, which is in space group Imma (COD 2009180).", "No lower state came from starting with parallel or opposed spins."]}, "run_times": {"relaxation_and_ground_state": ["The learned potential PET-MAD, first guess at the structure, which DFT may not use (10 atoms): 10 s on 4 vCPUs (Intel Xeon).", "r²SCAN single point, 4 runs (10 atoms): from 12 s (108 k-points, light settings) to 44 s (30 k-points, spin-polarised) on 4 vCPUs (Intel Xeon), summing to 93 s.", "r²SCAN single point, 9 runs: from 7 s (10 atoms, 108 k-points, spin-polarised, light settings) to 67 s (20 atoms, 72 k-points, spin-polarised, light settings) on 16 vCPUs, summing to 3.5 min.", "r²SCAN relaxation (10 atoms, 128 k-points, 7 steps): 35 s on 16 vCPUs (Intel Xeon).", "r²SCAN single point with band energies (10 atoms, 144 k-points, bands at 218 k-points): 24 s on 16 vCPUs (Intel Xeon).", "Together these used 78 vCPU-minutes."]}}